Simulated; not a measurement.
{"formula": "RbHo(SO4)2", "space_group": "P-3", "property": "effective masses", "method": {"name": "r²SCAN without spin–orbit coupling or phonons, as the bare bands' conductivity masses, averaged over each edge's carriers at 300 K", "program": "Our DFT code and BoltzTraP2 26.3.1"}, "notes": ["A carrier's mass is the harmonic mean over directions.", "The distance to the next band is the least at one k-point, among the states within 0.1 eV of the edge.", "Real 4f levels, which are left out, can lie within the gap, and then take the place of a band edge.", "Coordinates of k are in the reciprocal axes of the conventional cell.", "The remaining notes are on the crystal's structure and ground state.", "Ho is calculated as trivalent, with its 4f electrons held in the core, so their moment and levels are left out. Its PAW file is pslibrary's, regenerated with an added f projector that was set by agreement with VASP.", "The gap in r²SCAN is usually too narrow, but the 4f levels that are left out, above all Pr's and Tb's, can really lie inside a wide gap, and make the real one narrower still."], "caution": "Some of these results are doubtful; see the notes after them.", "structure": {"cell": {"a": 5.233, "c": 8.292}, "sites": [["Rb", "1a", 0, 0, 0], ["Ho", "1b", 0, 0, 0.5], ["S", "2d", "1/3", "2/3", 0.2719], ["O", "2d", "1/3", "2/3", 0.0974], ["O", "6g", 0.1052, 0.3748, 0.3357]], "relaxed_in": "r²SCAN", "starting_structure": "a calculated one from the Alexandria database"}, "values": {"electron_mass_mₑ": 0.61, "electron_masses_by_direction_mₑ": {"in the ab plane": 0.63, "along c": 0.56}, "electron_density_of_states_mass_mₑ": 0.59, "effective_density_of_conduction_states_at_300_K_per_cm3": 1.1e+19, "conduction_bottom_at": "Γ", "distance_to_the_next_conduction_band_eV": 0.32, "hole_mass_mₑ": 9.6, "hole_masses_by_direction_mₑ": {"in the ab plane": 7.8, "along c": 18}, "hole_density_of_states_mass_mₑ": 19, "effective_density_of_valence_states_at_300_K_per_cm3": 2.1e+21, "valence_top_at": "near k = (0.12, −0.05, 0.24)", "distance_to_the_next_valence_band_eV": 0.0}, "ground_state": {"method": "r²SCAN", "program": "our DFT code", "energy_above_hull_meV_per_atom": 19, "magnetic_order_without_4f_moments": "none"}, "notes_on_the_results": {"notes": ["The valence band comes within 0.02 eV of its top at Γ too.", "The remaining notes are on the crystal's structure and ground state.", "The crystal lies 19 meV per atom above another structure of this formula, one built by analogy with a form of RbLuS₂O₈, in space group P2/c."], "on_the_method": {"known_error": "We have no test on bands as narrow as its holes', whose masses depend strongly on the functional, and whose real carriers often hop as small polarons."}}, "run_times": {"this_property": ["Our DFT code, r²SCAN single point with band energies, 2 runs (12 atoms, 48 k-points): 7 s (bands at 1 k-point) and 21 s (bands at 52 k-points) on 4 vCPUs (Intel Xeon).", "Our DFT code, r²SCAN single point with band energies, 4 runs (12 atoms, 48 k-points): from 8 s to 17 s (both of those: bands at 320 k-points) on 16 vCPUs (Intel Xeon), summing to 46 s.", "BoltzTraP2, band interpolation and Boltzmann transport (12 atoms, 7 bands, 518 irreducible k-points): 6 s on 4 vCPUs (AMD EPYC).", "Together these used 15 vCPU-minutes."]}}